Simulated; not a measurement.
{"title": "Selective deposition: a molecule's loss from a full layer of CF₃C₂H₄SH [3,3,3-trifluoropropanethiol] on bare Cu(111), by heat", "notation": "A star marks what is bound to the surface. Where an atom or a bond is called the face's, it may be the layer's.", "scope": "Only a few sorts of loss were searched, and “the by-product” is whatever leaves the layer. The molecule's going back as it came isn't among them. What a scission leaves on the metal wasn't followed further. No other isomer of what leaves was searched.", "series": [{"series": "Selective deposition: a molecule's loss from a layer of CF₃C₂H₄SH [3,3,3-trifluoropropanethiol] on each surface, by heat", "what_changes": "the surface"}, {"series": "Selective deposition: a molecule's loss from a layer of each inhibitor on bare Cu(111), by heat", "what_changes": "the inhibitor"}], "method": {"slab": "The slab was cut from the bulk crystal, with 4 atomic layers. The lowest 2 are held at the bulk's places. Its pattern was then repeated in a wider cell. It carries a layer of C₃H₄SF₃ from CF₃C₂H₄SH, held by S–Cu bonds (CF₃C₂H₄SH → C₃H₄SF₃* + ½ H₂), with 9 in the cell, or 6.1 per nm². Learned potentials proposed that packing, and it's full by our own criterion. For each sort of loss up to three molecules were tried, from the half that the potential finds better held (or the nearest pairs, for a disulfide), and the easiest is given. A weaker one may go sooner, and the last ones later. For this record DFT relaxed all but the 54 held atoms of the slab's 207 (Cu₁₀₈C₂₇H₃₆S₉F₂₇), in a periodic cell of 13.08 by 13.08 Å at 120° (1.48 nm²) that is 27.5 Å high.", "dft": "Plane-wave PAW DFT, with a cutoff of 570 eV (around which the plane waves fade out), a 2×2 mesh of k-points shifted from Γ by 0.5 and 0.5 of a step, Gaussian smearing of 0.2 eV and a dipole correction. Each gas is one molecule in a box, at the same cutoff. Structures were converged on r²SCAN+rVV10's own forces, to 0.03 eV/Å unless a doubt says otherwise, by our optimiser, in which a learned potential only chooses the next point. Each energy is then a single point with a search for lower electronic states, magnetic ones included. The values in optB88-vdW, rev-vdW-DF2 and RPBE are such single points on r²SCAN+rVV10's structures, and not those methods' own minima or saddles. RPBE has no dispersion term, so can put a state that dispersion binds, as it does a large adsorbed molecule, far too high.", "search_for_reactions": "The sorts of reaction were chosen by rule, from the molecule's groups and the face's sites. Each was searched with the potential PET-MAD (PET-MAD-S 1.6, learned from r²SCAN without spin), with D3(BJ) added, from many conformers at a few sites of each kind, by climbing from half-made bonds and by driving them. DFT followed the likeliest paths of the likeliest sorts, going by their tops and by how firmly their products are held. A product is its own path's, where one was joined, and a lower one may lie at another site. A saddle has a negative curvature in DFT, and was followed down on both sides. No barrier was searched for between the layer and a path's own start. A lower path, or another reaction altogether, may exist.", "warnings": "The optimiser's points go through the program's interface for dynamics, which can warn of a trajectory's energy whenever the search jumps to an unrelated structure. A real change of electronic state at a given structure shows against its single point, and is then listed as a doubt.", "states": "All of these are r²SCAN+rVV10's, unless a key names another method. An atom's number is its place in the cell, and a bonded neighbour is any atom within about 1.3 times the sum of the covalent radii, which at a saddle can be a mere contact. Energies count from the surface before the step, with any arriving gas far away. An imaginary wavenumber is from DFT's curvature along a direction that the optimiser's model gave, so its size is a lower limit. Atoms' moments are Hirshfeld's. The dipole is the whole cell's, and is positive where its positive end is on top. Lists of vibrations hold the other atoms still, and so can give a smaller imaginary one. Positions are those of the molecule and the atoms that hold it, with the vacuum along +z."}, "known_errors": ["This method's transition states missed our check against measurements: r²SCAN+rVV10 put 18 of 19, mostly of small molecules on silicon and metals, lower against the gas than experiments do, and was off by 0.38 eV on average (76% of their mean size, or 3.7 decades in a rate at 250 °C), and rev-vdW-DF2 by 0.30 eV (59%). A second check judged r²SCAN+rVV10's mean errors by pass marks that we fixed beforehand. Its measurements are mostly of small molecules, and its desorptions mostly of weakly bound ones, near 200 K. The 55 free-energy barriers to desorption from metals were 22% off, mostly too high, which passes, but is no better than guessing one value for all (rev-vdW-DF2 was 30% off, mostly too low, and misses). Without Au and Ag r²SCAN+rVV10's error is 32%, which would miss. The 31 on bare oxides and graphite were 18% off, which passes (rev-vdW-DF2 was 29% off, and misses). The 20 prefactors of desorption were 1.5 decades off, mostly too high, which only just passes, but is no better than guessing one value for all. The 16 free-energy barriers to a first reaction on metals were 26% off, mostly too low, which misses (rev-vdW-DF2 was 26% off, mostly too low, and misses). The 14 free-energy barriers to a layer's decomposition on metals were 51% off, mostly too high, which misses, and is no better than guessing one value for all (rev-vdW-DF2 was 50% off, and misses). The worst was four times too high, in a perfect layer that left its fragments no free site, and 3 more layers gave no value. The 10 chances that a precursor reacts at a collision were 4.2 decades off, too high in 8, which misses, and is no better than guessing one value for all (rev-vdW-DF2 was 4.0 decades off, too high in 8, and misses). About half of those references are our estimates from the dose that saturates a face, whereas the calculation is for its best site. The 12 chances that H₂ or CH₄ reacts at a collision with a metal were 1.6 decades off, too high in 12, which passes (rev-vdW-DF2 was 1.0 decades off, too high in 10, and passes). The 43 full layers' densities were 27% off, which misses. On metals the outcome was right for 42 of 43 molecules that react on heating, and 18 of 27 that leave whole, which misses. Another 5 of its slowest cases hadn't ended. No rate was checked for a precursor of Mo, Ru or Hf, on a native oxide, or for any precursor on a layer.", "Outside the rates, energies are electronic ones, extrapolated to no smearing, with no zero-point, thermal or entropy terms and no spin–orbit coupling. They hold for this slab and coverage, and the slab's size wasn't varied for this case.", "The layer is one small, perfect patch, and its neighbours' rearranging adds noise to every energy. A molecule beside a gap, a step or an earlier loss may go much sooner. One that has made further bonds to the face or to its neighbours, which this layer leaves out, may go much later.", "These are calculated steps on ideal slabs, and no forecast of whether or where a film grows, even where the methods agree. A rule that we built on such steps called 22 of 50 published cases of selective deposition rightly (44%), where always saying “no selectivity” gets 25."], "doubts": ["Some of these results are doubtful; see the notes after them."], "reactions": [{"sort": "S–C scission", "equation": "C₃H₄F₃S* → C₃H₄F₃* + S*", "reacting_bonds": {"where_the_path's_search_began": "with the C brought to a Cu atom bonded to nine Cu and one S, for the third molecule that was tried", "bonds_to_break": ["S148–C147"], "pairs_that_the_search_drew_together": ["C147–Cu104"]}, "outcome": "One saddle was found on the path.", "doubts": ["Some of these results are doubtful; see the notes after them."], "values": [{"quantity": "energy of the highest saddle, from the surface before it", "eV": {"r²SCAN+rVV10": 1.54, "optB88-vdW": 1.4, "rev-vdW-DF2": 1.43, "RPBE": 1.58}, "agreement": "The slab's 3 methods with dispersion agree on the sign, and span 0.14 eV, or 9% of r²SCAN+rVV10's value. RPBE, without dispersion, has the same sign as r²SCAN+rVV10."}, {"quantity": "reaction energy with all the products on the surface, from the surface before it", "eV": {"r²SCAN+rVV10": 1.34, "optB88-vdW": 1.19, "rev-vdW-DF2": 1.24, "RPBE": 1.43}, "agreement": "The slab's 3 methods with dispersion agree on the sign, and span 0.15 eV, or 11% of r²SCAN+rVV10's value. RPBE, without dispersion, has the same sign as r²SCAN+rVV10."}], "states": [{"state": "the path's start", "is": "a minimum", "energy_eV": 0.0, "lengths_Å": {"S148–C147": 1.85, "C147–Cu104": 3.27}}, {"state": "the saddle", "is": "a saddle", "energy_eV": 1.54, "lengths_Å": {"S148–C147": 2.61, "C147–Cu104": 2.31}, "imaginary_wavenumber_per_cm": 177, "bonded_neighbours_Å": {"Cu104": "S148 2.23, C147 2.31, Cu101 2.52, Cu84 2.52, Cu105 2.61, Cu85 2.61, Cu100 2.65, Cu82 2.66", "C147": "H152 1.09, H151 1.09, C146 1.51, Cu104 2.31", "S148": "Cu82 2.16, Cu100 2.16, Cu104 2.23, Cu99 2.67"}, "bader_charges_e": {"Cu104": 0.31, "C147": -0.15, "S148": -0.6}, "moments_muB": {"cell": 0.44, "Cu104": 0.04, "C147": 0.22, "S148": 0.04}, "work_function_eV": 5.59, "dipole_e_Å": -0.53, "other_bonds_since_the_reactants": "Cu99–S148 formed, and Cu55–Cu104, Cu73–Cu104 and Cu77–Cu104 parted"}, {"state": "the path's end", "is": "a minimum", "energy_eV": 1.34, "lengths_Å": {"S148–C147": 3.1, "C147–Cu104": 2.03}, "bonded_neighbours_Å": {"Cu104": "C147 2.03, S148 2.33, Cu101 2.58, Cu84 2.58, Cu100 2.65, Cu82 2.66, Cu105 2.74, Cu85 2.75", "C147": "H152 1.09, H151 1.09, C146 1.52, Cu104 2.03", "S148": "Cu82 2.16, Cu100 2.16, Cu104 2.33, Cu99 2.35"}, "bader_charges_e": {"Cu104": 0.34, "C147": -0.18, "S148": -0.67}, "work_function_eV": 5.73, "dipole_e_Å": -0.64, "other_bonds_since_the_reactants": "Cu99–S148 formed, and Cu55–Cu104, Cu73–Cu104 and Cu77–Cu104 parted"}], "vibrations_at_its_top": {"method": "r²SCAN+rVV10, harmonic, with imaginary wavenumbers written as negative", "moving_atoms": "CH2CuS", "zero_point_energy_less_the_reactants_eV": -0.06, "wavenumbers_per_cm": [3164, 3068, 1410, 1062, 877, 710, 567, 379, 339, 248, 232, 226, 144, 113, -124]}, "positions_Å": {"the saddle": "Cu82 -1.46 4.95 12.03; Cu99 -3.58 6.29 12.24; Cu100 -1.46 7.62 12.04; Cu104 0.68 6.29 12.85; C146 -0.16 6.29 16.29; C147 0.83 6.29 15.15; S148 -1.36 6.28 13.73; H151 1.42 5.38 15.08; H152 1.43 7.19 15.08", "the path's end": "Cu82 -1.45 4.94 12.00; Cu99 -3.59 6.28 12.29; Cu100 -1.45 7.62 12.01; Cu104 0.56 6.29 13.11; C146 -0.02 6.29 16.14; C147 1.07 6.29 15.07; S148 -1.69 6.28 13.68; H151 1.70 5.40 15.15; H152 1.70 7.18 15.15"}, "notes_on_the_results": {"doubts": ["The single point of the saddle has a force of 0.21 eV/Å, where the run that made its structure had 0.02. That run had no spin, and the single point has moments."]}}, {"sort": "joining as a disulfide", "equation": "2 C₃H₄F₃S* → (C₃H₄F₃S)₂", "reacting_bonds": {"where_the_product's_search_began": "from neighbouring sites", "bonds_to_form": ["S170–S192"], "bonds_free_to_break_or_stay": ["S170–Cu84", "S170–Cu86", "S170–Cu87", "S192–Cu88", "S192–Cu92", "S192–Cu93"]}, "outcome": "No path for this step was found, so the barrier is unknown. The search ended thus: “The path has a hump, at which no saddle was found.” The product is the lowest that a separate search with the potential found, relaxed by DFT.", "values": [{"quantity": "reaction energy with the by-product in the gas, from the surface before it", "eV": {"r²SCAN+rVV10": 2.73, "optB88-vdW": 1.83, "rev-vdW-DF2": 1.48, "RPBE": -2.4}, "agreement": "The slab's 3 methods with dispersion agree on the sign, and span 1.25 eV, or 46% of r²SCAN+rVV10's value. RPBE, without dispersion, has the opposite sign to r²SCAN+rVV10."}], "states": [{"state": "the surface after the step", "is": "a minimum", "bonded_neighbours_Å": {"Cu84": "9 Cu at 2.46 to 2.51", "Cu86": "9 Cu at 2.45 to 2.55", "Cu87": "9 Cu at 2.43 to 2.50", "Cu88": "9 Cu at 2.45 to 2.52", "Cu92": "9 Cu at 2.47 to 2.52", "Cu93": "9 Cu at 2.45 to 2.52"}, "bader_charges_e": {"Cu84": -0.01, "Cu86": 0.02, "Cu87": -0.03, "Cu88": 0.01, "Cu92": 0.06, "Cu93": -0.01}, "work_function_eV": 5.3, "dipole_e_Å": -0.28, "other_bonds_since_the_reactants": "Cu95–S159 and Cu106–S126 parted"}]}], "other_sorts_that_were_searched": [{"sort": "loss of an alkene", "equation": "C₃H₄F₃S* → C₃H₃F₃ + S* + H*", "outcome": "The potential ranked it behind those above, so DFT didn't follow it."}], "rates": {"about": "Rates are by transition-state theory, from each named method's energies on r²SCAN+rVV10's structures, with a value for each temperature. The spread is the range of the methods' logarithms. rev-vdW-DF2 and optB88-vdW are close kin, so their agreement shows little. Gases are ideal, with their translation, rigid rotation, symmetry number and spin. Calculated vibrations are r²SCAN+rVV10's harmonic ones, of the whole molecule and of the surface's light atoms that it engages. A small imaginary one counts as real, and any under 50 cm⁻¹ is raised to that. Estimated vibrations come from a rule of ours, which turns a gas's rigid motions into soft vibrations and is fitted to calculated ones, so their prefactors are only typical ones. On 919 calculated states, most of them outside that fit, it misses the free energy's thermal part by 12% on average (about 13-fold in a rate at 280 °C), and by far more with bulky ligands, so it's shifted to match a like calculated state where there is one. Every site is taken to cover 0.2 nm², to match the calculated one, to ignore its neighbours and to trap each molecule that strikes it while it's empty. Desorption follows from that by detailed balance. “At once” marks a constant over kT/h, about 10¹³ s⁻¹, where this theory fails and no spread is given. A reaction's rate is how fast an unreacted site is converted for good, if that were its only reaction. A product can fall back until its by-product leaves, or until a further step uses it up, which is assumed to take a second. Only the time that a site spends unreacted is counted, so a rate can exceed that step's. A layer's group that leaves as a molecule counts as lost only once it's in the gas. Tunnelling, other conformers and a weakly bound molecule's free gliding are left out, so the spread isn't the whole error. These are single steps on an ideal face, and not rates of growth.", "celsius": [150, 250, 350, 450], "reactions": [{"equation": "C₃H₄F₃S* → C₃H₄F₃* + S*", "note": "By r²SCAN+rVV10 at 150 °C its product mostly falls back, so its rate rests on the assumed further step, and would be higher if that is quicker, as when its parts move apart on the metal or one of them desorbs.", "vibrations": "calculated and estimated", "over_its_transition_state": {"log10_prefactor_per_second_at_250_C": 13.0, "arrhenius_activation_energy_eV_at_250_C": {"r²SCAN+rVV10": 1.51, "rev-vdW-DF2": 1.39, "optB88-vdW": 1.37}, "log10_rate_constant_per_second": {"r²SCAN+rVV10": [-4.9, -1.5, 0.8, 2.5], "rev-vdW-DF2": [-3.5, -0.4, 1.8, 3.3], "optB88-vdW": [-3.2, -0.1, 2.0, 3.5], "spread": [1.7, 1.4, 1.2, 1.0]}}, "log10_reverse_rate_constant_per_second": {"r²SCAN+rVV10": [10.5, 11.1, 11.5, 11.7], "rev-vdW-DF2": [10.7, 11.2, 11.6, 11.9], "optB88-vdW": [10.5, 11.0, 11.4, 11.7], "spread": [0.2, 0.2, 0.2, 0.2]}, "log10_rate_of_first_reaching_its_product_per_site_per_second": {"r²SCAN+rVV10": [-4.9, -1.5, 0.8, 2.5], "rev-vdW-DF2": [-3.5, -0.4, 1.8, 3.3], "optB88-vdW": [-3.2, -0.1, 2.0, 3.5], "spread": [1.7, 1.4, 1.2, 1.0]}, "log10_rate_per_site_per_second_if_it_were_the_only_reaction": {"r²SCAN+rVV10": [-15.4, -12.6, -10.6, -9.2], "rev-vdW-DF2": [-14.2, -11.6, -9.8, -8.5], "optB88-vdW": [-13.7, -11.1, -9.4, -8.2], "spread": [1.7, 1.5, 1.2, 1.0]}}, {"equation": "2 C₃H₄F₃S* → (C₃H₄F₃S)₂", "note": "No path was found, so it has no rate."}]}, "notes_on_the_results": {"doubts": ["In C₃H₄F₃S* → C₃H₄F₃* + S* nothing was followed to the gas. Its products lie where the path ended, which may be far above their lowest places. So the molecule may decompose nearly as fast as it crosses that top."]}, "run_times": ["r²SCAN+rVV10 relaxation, with the learned potential PET-MAD choosing the steps, 2 runs (185 to 207 atoms): 453 to 652 s each on 16 vCPUs (AMD EPYC, Intel Xeon).", "r²SCAN+rVV10 single point, with a search for lower electronic states, 7 runs (185 to 207 atoms): 1,360 to 4,476 s each on 16 vCPUs (AMD EPYC, Intel Xeon).", "search for the step's paths with the learned potential PET-MAD and D3(BJ), 3 runs (207 atoms): 2,661 to 5,080 s each on 32 vCPUs (AMD EPYC).", "r²SCAN+rVV10 search for saddles and their ends in the DFT code, with the learned potential PET-MAD choosing the steps, 2 runs (207 atoms): 2,590 to 30,886 s each on 16 vCPUs (AMD EPYC).", "rev-vdW-DF2 single point, with a search for lower electronic states, 3 runs (185 to 207 atoms): 807 to 1,127 s each on 16 vCPUs (AMD EPYC, Intel Xeon).", "optB88-vdW single point, with a search for lower electronic states, 3 runs (185 to 207 atoms): 795 to 1,706 s each on 16 vCPUs (AMD EPYC, Intel Xeon).", "RPBE single point, with a search for lower electronic states, 3 runs (185 to 207 atoms): 758 to 2,198 s each on 16 vCPUs (AMD EPYC, Intel Xeon).", "rev-vdW-DF2 single points on 2 structures in the DFT code, with a search for lower electronic states (207 atoms): 1,391 s on 32 vCPUs (Intel Xeon).", "optB88-vdW single points on 2 structures in the DFT code, with a search for lower electronic states (207 atoms): 987 s on 32 vCPUs (Intel Xeon).", "RPBE single points on 2 structures in the DFT code, with a search for lower electronic states (207 atoms): 863 s on 32 vCPUs (AMD EPYC).", "search for the lowest product with the learned potential PET-MAD and D3(BJ) (207 atoms): 694 s on 32 vCPUs (AMD EPYC).", "r²SCAN+rVV10 relaxation of a molecule in the DFT code, with the learned potential PET-MAD choosing the steps (22 atoms): 47 s on 16 vCPUs (AMD EPYC).", "r²SCAN+rVV10 single point of a molecule in the DFT code, with a search for lower electronic states (22 atoms): 73 s on 16 vCPUs (Intel Xeon).", "r²SCAN+rVV10 search near a path's top in the DFT code, with the learned potential PET-MAD choosing the steps, 2 runs (207 atoms): 601 to 910 s each on 16 vCPUs (AMD EPYC, Intel Xeon).", "rev-vdW-DF2 single point of a molecule in the DFT code, with a search for lower electronic states (22 atoms): 21 s on 16 vCPUs (AMD EPYC).", "optB88-vdW single point of a molecule in the DFT code, with a search for lower electronic states (22 atoms): 62 s on 16 vCPUs (Intel Xeon).", "RPBE single point of a molecule in the DFT code, with a search for lower electronic states (22 atoms): 13 s on 16 vCPUs (AMD EPYC).", "r²SCAN+rVV10 force constants by finite differences in the DFT code, 2 runs (207 atoms): 3,627 to 6,082 s each on 16 vCPUs (Intel Xeon)."]}